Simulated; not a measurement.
{"material": "amorphous SiO₂/largely crystalline HfO₂ with an oxide layer of 50% Sc and 50% Y", "family": "dipole layers between amorphous silica and largely crystalline hafnia", "design": {"dopant": "Y", "codopant": "Sc", "share": 50}, "added_cations_1e14_per_cm2": {"Sc": 3.63, "Y": 3.63}, "method": "Learned potentials made this structure. NEP89 quenched the two films, and PET-MAD relaxed them, and then, with every mass set to 25 u, melted the middle of the stack at 5000 K, held it at 3200 K for 4.5 ps, cooled it to 1400 K in 9 ps and then to 100 K, and relaxed it. r²SCAN at 500 eV (PAW, Γ point, dipole correction) then relaxed it for up to 12 steps, towards 0.12 eV/Å. Atoms tagged 0 stayed where the potentials put them, and those tagged 2 moved as one body. The undoped stacks' and crystalline oxides' values were calculated beforehand in the DFT code, with the same PAW files. A threshold shift is the vacuum step of a blank, which is the same stack with a layer of HfO₂, less this stack's.", "check_against_measurements": "This method missed its check: for six elements, differences between mean shifts were 0.32 V off, where 0.25 was allowed and predicting no change gives 0.44. That supports a large change's direction, and not its size. The other quantities are unchecked. Measured with Sc alone, in other stacks: −0.05 V for a whole film of its oxide, with fixed charge taken out (Adachi et al., ECS Transactions 11(4), 157, 2007). Measured with Y alone, in other stacks: −0.14 V for 0.1 nm of its oxide, and −0.22 V for 0.7 nm (Zheng et al., IEEE Transactions on Electron Devices, 2022).", "limits": "There is no silicon channel, gate metal or fixed charge, and the layer was put at the interface by hand. The potentials have no explicit long-range electrostatics. PET-MAD's energies favour large dipoles more than r²SCAN's do, so it probably exaggerates differences between layers. The slab's free faces can set its gap. The melt's height is fixed by an assumed volume for each oxide, which the added thickness mostly repeats.", "note": "This is one small glass. Its step scatters from glass to glass by 0.6 to 1.2 V, depending on the layer, so only the mean of many is a prediction. A state's shares are as the DFT code divides it among the atoms, and another division would give other shares.", "zero_of_the_shifts": "The blank only adds HfO₂ to HfO₂, which should shift nothing, yet its vacuum step lies 0.26 ± 0.05 V from that of the stack with no layer, for an unknown cause. So the zero of these shifts is unsure by about that much, and those from the blank were mostly more negative than the measured ones.", "threshold_shift_of_all_cells_V": {"mean": -0.287, "standard_error": 0.081, "cells": 128, "mean_from_the_stack_with_no_layer": -0.023}, "r2SCAN": {"vacuum_step_hafnia_less_silica_eV": -2.555, "slab_gap_eV": 3.522, "highest_filled_state_shares": {"Si": 0.03, "O": 0.94, "Hf": 0.0, "Y": 0.01, "Sc": 0.02}, "lowest_empty_state_shares": {"Si": 0.0, "O": 0.39, "Hf": 0.6, "Y": 0.0, "Sc": 0.0}, "threshold_shift_V": 1.012, "largest_force_left_eV_per_angstrom": 0.35, "dopants": {"Sc": {"effective_coordination_number": 4.87, "oxygen_bond_angstrom": 2.046, "share_of_its_oxygens_on_Si": 0.56, "share_of_its_oxygens_on_Hf": 0.39}, "Y": {"effective_coordination_number": 4.81, "oxygen_bond_angstrom": 2.228, "share_of_its_oxygens_on_Si": 0.39, "share_of_its_oxygens_on_Hf": 0.56}}, "Si_O_Si_bridges": 41, "oxygens_on_one_Si": 14, "O_O_bonds": 0}, "structure_from_the_learned_potentials": {"cell_angstrom": [10.5, 10.5, 29.0], "elements": "Si O Si Si Si O O O O Si O O Si O O O O O Si O O Si O O Si Si O Si O Si O O O O Si O O Si O Si O O O Si Si O Si Si Si O Si O O O Si O O O O O O O O Si O O O O O Si O O Hf O Hf O O O O O O Hf O O O Hf Hf O Hf O O Hf Hf Hf O O Hf O Hf O O Hf Hf Hf O Hf O O O Hf O O Hf Hf Hf O O O O O O Hf O O Hf O O O O O O O O O O Hf O O Hf Hf O O O O O O O Y O O O Y O Sc Y O Sc Y O Sc O O Sc O", "tags": "00001001110001000001110011011001110110111000011011000011100110111100100022121212221221212222211121112112212222112212212112211122222111111211111111111111111111111111", "positions_angstrom": [[8.664, 9.329, 6.33], [10.185, 8.838, 6.269], [7.684, 6.596, 6.183], [7.259, 2.282, 8.609], [7.869, 8.783, 11.708], [2.057, 10.131, 6.251], [5.978, 1.662, 7.815], [1.454, 5.71, 12.455], [6.42, 9.34, 12.155], [2.777, 2.358, 9.17], [9.453, 3.037, 5.336], [3.985, 9.291, 7.726], [4.941, 5.082, 6.356], [8.798, 10.112, 11.592], [10.035, 4.465, 7.585], [1.264, 8.725, 8.314], [8.048, 9.364, 7.85], [1.68, 3.224, 8.382], [7.469, 8.053, 8.649], [1.228, 3.264, 14.222], [3.258, 7.633, 9.592], [4.343, 7.4, 13.642], [6.226, 5.941, 5.84], [8.746, 0.332, 5.719], [5.221, 4.317, 9.266], [4.996, 4.6, 12.249], [8.416, 2.32, 7.493], [8.996, 1.017, 10.851], [4.166, 3.118, 9.316], [5.539, 1.998, 6.269], [4.389, 0.881, 5.999], [9.402, 5.519, 11.774], [0.693, 7.345, 10.547], [7.793, 1.387, 9.837], [3.386, 0.126, 7.04], [2.329, 1.847, 10.639], [0.636, 4.837, 10.047], [2.026, 5.938, 6.203], [3.765, 3.707, 12.901], [4.885, 9.715, 11.842], [6.75, 3.719, 9.182], [6.88, 1.986, 5.346], [7.811, 8.13, 5.581], [4.512, 8.522, 9.027], [0.859, 4.606, 8.499], [10.457, 0.913, 10.156], [1.311, 0.628, 11.024], [1.22, 8.806, 6.693], [0.376, 5.898, 11.266], [5.0, 5.052, 10.675], [9.922, 4.499, 5.956], [8.8, 5.603, 5.561], [1.813, 5.718, 7.804], [5.887, 7.891, 8.508], [9.404, 10.058, 16.309], [1.148, 0.837, 12.635], [9.717, 0.692, 15.238], [4.932, 5.23, 7.959], [3.539, 5.602, 5.738], [1.885, 9.669, 10.66], [3.049, 7.049, 14.634], [0.9, 5.006, 5.44], [4.8, 9.587, 10.221], [1.76, 8.293, 9.791], [7.858, 8.103, 10.207], [8.382, 7.841, 12.868], [4.967, 3.49, 6.045], [1.839, 7.519, 5.95], [3.986, 8.544, 12.594], [8.409, 1.913, 5.922], [7.998, 6.759, 7.797], [3.024, 1.074, 8.284], [6.399, 5.353, 22.138], [7.511, 3.603, 21.848], [4.975, 10.422, 19.523], [10.232, 0.1, 21.65], [0.865, 3.574, 17.814], [7.841, 1.854, 23.662], [6.431, 4.04, 12.617], [5.032, 1.85, 23.614], [10.231, 3.596, 21.646], [3.735, 0.1, 23.237], [3.636, 5.371, 19.916], [2.262, 0.099, 21.845], [7.512, 0.105, 21.848], [2.021, 9.312, 18.214], [1.147, 1.85, 22.127], [1.216, 7.16, 18.045], [1.149, 8.85, 22.13], [2.59, 8.851, 23.66], [2.59, 1.853, 23.653], [8.987, 3.6, 23.235], [1.149, 5.349, 22.128], [10.092, 3.57, 19.484], [2.727, 8.88, 16.422], [0.874, 0.461, 17.994], [6.4, 8.854, 22.136], [4.628, 5.99, 12.973], [10.098, 7.141, 19.478], [6.217, 5.38, 19.923], [4.983, 0.103, 21.654], [4.863, 6.967, 19.509], [2.269, 5.218, 18.259], [8.986, 0.102, 23.237], [7.843, 5.351, 23.664], [2.227, 1.946, 17.523], [10.284, 1.851, 23.606], [5.033, 5.352, 23.613], [2.261, 7.1, 21.846], [6.396, 1.853, 22.137], [3.831, 8.674, 19.018], [6.272, 0.115, 18.025], [3.735, 7.099, 23.238], [3.733, 3.6, 23.237], [10.049, 0.252, 19.569], [10.23, 7.099, 21.646], [5.033, 8.85, 23.61], [6.163, 8.786, 20.018], [2.59, 5.35, 23.658], [0.97, 8.965, 19.96], [5.903, 1.856, 19.927], [8.989, 7.1, 23.238], [7.843, 8.856, 23.663], [8.715, 1.861, 19.821], [4.923, 3.766, 19.559], [0.939, 5.293, 19.9], [4.982, 7.101, 21.653], [10.285, 5.348, 23.603], [4.982, 3.6, 21.654], [2.262, 3.602, 21.841], [10.285, 8.846, 23.606], [8.961, 5.304, 19.615], [3.876, 6.32, 17.668], [6.249, 7.212, 17.926], [3.317, 0.561, 18.594], [1.289, 7.358, 15.885], [6.271, 3.603, 18.047], [7.511, 7.104, 21.853], [7.412, 1.905, 18.328], [7.578, 5.392, 18.061], [8.791, 7.128, 17.985], [8.992, 8.958, 19.71], [8.843, 0.297, 17.748], [1.717, 5.371, 16.163], [10.177, 6.606, 15.057], [9.058, 3.504, 14.231], [9.102, 2.174, 11.985], [3.021, 1.729, 13.578], [8.071, 9.104, 16.108], [3.42, 3.41, 18.291], [0.131, 9.005, 16.568], [9.988, 4.463, 15.864], [4.42, 0.592, 12.476], [10.22, 1.911, 13.763], [8.037, 7.299, 14.857], [0.812, 1.919, 20.057], [2.344, 4.918, 13.902], [4.622, 7.909, 16.501], [2.863, 1.639, 15.776], [7.607, 8.822, 18.27], [8.775, 3.461, 17.789], [7.921, 5.438, 16.125], [8.364, 4.021, 12.459], [5.62, 7.707, 14.624]]}, "structure_after_r2SCAN": {"cell_angstrom": [10.5, 10.5, 29.0], "elements": "Si O Si Si Si O O O O Si O O Si O O O O O Si O O Si O O Si Si O Si O Si O O O O Si O O Si O Si O O O Si Si O Si Si Si O Si O O O Si O O O O O O O O Si O O O O O Si O O Hf O Hf O O O O O O Hf O O O Hf Hf O Hf O O Hf Hf Hf O O Hf O Hf O O Hf Hf Hf O Hf O O O Hf O O Hf Hf Hf O O O O O O Hf O O Hf O O O O O O O O O O Hf O O Hf Hf O O O O O O O Y O O O Y O Sc Y O Sc Y O Sc O O Sc O", "tags": "00001001110001000001110011011001110110111000011011000011100110111100100022121212221221212222211121112112212222112212212112211122222111111211111111111111111111111111", "positions_angstrom": [[8.664, 9.329, 6.33], [10.185, 8.838, 6.269], [7.684, 6.596, 6.183], [7.259, 2.282, 8.609], [8.004, 8.972, 11.61], [2.057, 10.131, 6.251], [5.978, 1.662, 7.815], [1.555, 5.697, 12.407], [6.666, 9.825, 11.969], [2.807, 2.376, 9.15], [9.453, 3.037, 5.336], [3.985, 9.291, 7.726], [4.941, 5.082, 6.356], [9.096, 10.161, 11.436], [10.035, 4.465, 7.585], [1.264, 8.725, 8.314], [8.048, 9.364, 7.85], [1.68, 3.224, 8.382], [7.469, 8.053, 8.649], [1.365, 3.331, 14.243], [3.268, 7.649, 9.611], [4.692, 7.303, 13.522], [6.226, 5.941, 5.84], [8.746, 0.332, 5.719], [5.237, 4.346, 9.276], [5.019, 4.486, 12.233], [8.416, 2.32, 7.493], [9.112, 1.108, 10.744], [4.187, 3.148, 9.318], [5.539, 1.998, 6.269], [4.389, 0.881, 5.999], [9.448, 5.673, 11.771], [0.734, 7.378, 10.556], [7.829, 1.373, 9.806], [3.386, 0.126, 7.04], [2.442, 1.851, 10.64], [0.627, 4.847, 10.048], [2.026, 5.938, 6.203], [3.802, 3.515, 12.729], [5.072, 9.643, 11.744], [6.761, 3.721, 9.205], [6.88, 1.986, 5.346], [7.811, 8.13, 5.581], [4.512, 8.522, 9.027], [0.859, 4.606, 8.499], [10.576, 1.086, 10.045], [1.362, 0.683, 10.974], [1.22, 8.806, 6.693], [0.439, 5.934, 11.255], [5.028, 5.083, 10.709], [9.922, 4.499, 5.956], [8.8, 5.603, 5.561], [1.813, 5.718, 7.804], [5.887, 7.891, 8.508], [9.536, 10.3, 16.006], [1.166, 0.909, 12.585], [9.59, 1.073, 15.059], [4.932, 5.23, 7.959], [3.539, 5.602, 5.738], [1.886, 9.699, 10.655], [3.389, 7.587, 14.468], [0.9, 5.006, 5.44], [4.832, 9.666, 10.146], [1.777, 8.325, 9.784], [7.871, 8.145, 10.199], [8.424, 8.03, 12.799], [4.967, 3.49, 6.045], [1.839, 7.519, 5.95], [4.703, 8.094, 12.156], [8.409, 1.913, 5.922], [7.998, 6.759, 7.797], [3.024, 1.074, 8.284], [6.879, 5.64, 21.937], [7.99, 3.891, 21.647], [5.466, 10.738, 19.359], [10.712, 0.388, 21.449], [1.27, 3.856, 17.616], [8.321, 2.142, 23.461], [6.473, 3.999, 12.599], [5.512, 2.138, 23.413], [10.711, 3.884, 21.445], [4.214, 0.388, 23.036], [4.107, 5.659, 19.674], [2.742, 0.387, 21.644], [7.992, 0.393, 21.647], [2.598, 9.55, 18.21], [1.627, 2.138, 21.926], [1.552, 7.515, 17.798], [1.629, 9.138, 21.929], [3.07, 9.139, 23.459], [3.07, 2.14, 23.452], [9.467, 3.888, 23.034], [1.629, 5.637, 21.927], [10.534, 3.84, 19.283], [3.097, 9.203, 16.373], [1.297, 0.542, 17.796], [6.88, 9.142, 21.935], [4.521, 5.711, 13.232], [10.531, 7.399, 19.276], [6.673, 5.652, 19.728], [5.463, 0.391, 21.453], [5.329, 7.243, 19.287], [2.716, 5.518, 18.006], [9.466, 0.39, 23.036], [8.323, 5.639, 23.463], [2.571, 2.184, 17.484], [10.764, 2.139, 23.405], [5.513, 5.639, 23.412], [2.741, 7.388, 21.645], [6.876, 2.141, 21.936], [4.323, 8.996, 19.041], [6.68, 0.429, 17.818], [4.215, 7.387, 23.037], [4.212, 3.888, 23.036], [10.48, 0.474, 19.356], [10.71, 7.387, 21.445], [5.513, 9.138, 23.409], [6.681, 9.091, 19.821], [3.07, 5.638, 23.458], [1.406, 9.187, 19.824], [6.404, 2.153, 19.749], [9.469, 7.388, 23.037], [8.323, 9.144, 23.462], [9.184, 2.108, 19.596], [5.357, 4.04, 19.352], [1.408, 5.593, 19.676], [5.462, 7.388, 21.452], [10.765, 5.636, 23.402], [5.462, 3.888, 21.454], [2.742, 3.89, 21.64], [10.765, 9.133, 23.405], [9.414, 5.576, 19.424], [4.23, 6.782, 17.487], [6.654, 7.473, 17.705], [3.75, 0.867, 18.556], [1.643, 7.685, 15.65], [6.69, 3.874, 17.852], [7.991, 7.392, 21.652], [7.853, 2.174, 18.111], [8.01, 5.647, 17.878], [9.212, 7.404, 17.775], [9.45, 9.205, 19.525], [9.251, 0.47, 17.568], [2.199, 5.636, 15.937], [10.596, 6.699, 14.883], [9.231, 3.77, 14.044], [9.156, 2.303, 11.847], [3.082, 1.638, 13.571], [8.167, 9.362, 15.971], [3.823, 3.704, 18.105], [0.284, 9.269, 15.805], [10.365, 4.62, 15.644], [4.277, 0.175, 12.655], [10.295, 2.136, 13.584], [8.515, 7.484, 14.794], [1.305, 2.188, 19.802], [2.544, 4.912, 13.808], [5.06, 8.296, 16.217], [3.197, 1.825, 15.754], [8.007, 9.072, 18.109], [9.203, 3.723, 17.615], [8.305, 5.629, 15.97], [8.397, 4.141, 12.332], [6.002, 7.559, 14.46]]}, "run_times": ["melt and quench of 2 cells with the learned potential PET-MAD, 64 runs (164 atoms): 2,066 to 5,312 s each on 4 vCPUs (AMD EPYC, Intel Xeon).", "r²SCAN relaxation, 128 runs (164 atoms): 88 to 698 s each on 16 vCPUs (AMD EPYC, Intel Xeon).", "HSE06 single point, 4 runs (164 atoms): 453 to 908 s each on 16 vCPUs (AMD EPYC, Intel Xeon)."]}